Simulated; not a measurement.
{"formula": "CaTi4N6", "space_group": "Cmcm", "property": "relaxed structure and formation energy", "method": {"name": "r²SCAN", "program": "dft", "known_error": "On compounds other than oxides and halides in our tests, it missed measured formation enthalpies by 0.06 eV per atom and volumes by 1.6% on average. Its competing phases and elements may have used one too. Put on one zero, their energies agreed within 0.13 meV per atom in nine of ten, but about one magnetic run in fifty ended in another state."}, "notes": ["A learned potential took the relaxation's first steps, and DFT finished it. No distortion of lower symmetry was looked for, except any that an order of spins or orbitals brings, so the crystal may be unstable against one.", "The hull is built from a list of measured and predicted phases of these elements, in the same method. Most of those were relaxed by a learned potential and then loosely by DFT, which in a few left the potential's cell as it was.", "In our tests the cohesive energies of 22 transition metals missed by 0.4 eV per atom on average, and a compound carries its elements' errors in proportion.", "A label such as Ti1 counts that element's sites, in the structure's order.", "The formation energy is relative to fcc Ca, ω-Ti (lower in r²SCAN than its usual form) and N₂ molecules.", "Our list of phases has no other structure of this formula, so none was compared."], "caution": "Some of these results are doubtful; see the notes after them.", "values": {"formation_energy_eV_per_atom": -1.683, "energy_above_hull_meV_per_atom": 0, "cohesive_energy_eV_per_atom": 6.19, "band_gap_eV": 0.57, "gap_is_direct": false, "least_direct_gap_eV": 0.87, "density_g_per_cm3": 4.49, "volume_Å3_per_atom": 10.6, "magnetic_order": "none", "dimensions_of_bonding": 3, "is_polar": false, "nearest_neighbours_Å": {"Ti–N": 1.87, "Ca–N": 2.34}, "neighbours": {"Ca": "8 N (2 at 2.34, 4 at 2.48 and 2 at 2.86 Å) [1 more N at 3.17 Å]", "Ti1": "6 N at 1.87 to 2.40 Å, 7 Ti (3 at 2.99, 2 at 3.10 and 2 at 3.30 Å) and 1 Ca at 3.09 Å [TiN₆ octahedron, uneven bonds, angles 79 to 100°]", "Ti2": "6 N at 1.90 to 2.31 Å and 10 Ti at 2.99 to 3.30 Å [TiN₆ octahedron, uneven bonds, angles 86 to 98°]", "N1": "6 Ti (4 at 2.12 and 2 at 2.40 Å)", "N2": "2 Ti at 1.87 Å (141° apart) and 2 Ca at 2.34 Å", "N3": "5 Ti (2 at 2.06, 2 at 2.18 and 1 at 2.31 Å) and 1 Ca at 2.86 Å", "N4": "3 Ti (1 at 1.90 and 2 at 2.00 Å) and 2 Ca at 2.48 Å"}, "shortest_distances_of_other_pairs_Å": {"Ca–Ca": 2.99}, "lowest_mixture_of_other_formulas": [{"formula": "Ti8N9", "space_group": "P-1", "share_of_atoms": 0.58, "formation_energy_eV_per_atom": -1.872, "structure_is_from": "our own calculations"}, {"formula": "CaTiN2", "space_group": "Pmmn", "share_of_atoms": 0.364, "formation_energy_eV_per_atom": -1.64}, {"formula": "N2", "space_group": "Pa-3", "share_of_atoms": 0.057, "formation_energy_eV_per_atom": -0.016, "structure_is_from": "the Materials Project"}], "energy_above_that_mixture_meV_per_atom": -1}, "structure": {"cell": {"a": 2.992, "b": 9.951, "c": 15.671}, "sites": [["Ca", "4c", 0, 0.1512, 0.25], ["Ti", "8f", 0, 0.1045, 0.6378], ["Ti", "8f", 0, 0.3702, 0.5493], ["N", "4a", 0, 0, 0], ["N", "4c", 0, 0.8326, 0.25], ["N", "8f", 0, 0.2629, 0.0818], ["N", "8f", 0, 0.4726, 0.6516]], "relaxed_in": "r²SCAN", "before_relaxation": {"source": "a calculated one from the Alexandria database", "space_group": "Cmcm", "cell": {"a": 3.008, "b": 10, "c": 15.765}, "sites": [["Ca", "4c", 0, 0.1512, 0.25], ["Ti", "8f", 0, 0.1049, 0.6373], ["Ti", "8f", 0, 0.3703, 0.5492], ["N", "4a", 0, 0, 0], ["N", "4c", 0, 0.8325, 0.25], ["N", "8f", 0, 0.2627, 0.0819], ["N", "8f", 0, 0.4728, 0.6519]]}}, "notes_on_the_results": {"notes": ["With a gap as narrow as this crystal's, r²SCAN can put the wrong valley lowest, as it does in Ge.", "Through its 8 N, Ca shares faces with 2 Ca, edges with 10 Ti, and corners with 6 Ti. Through its 6 N, Ti1 shares edges with 3 Ca and 7 Ti, and corners with 2 Ca and 4 Ti (Ti–N–Ti 141 to 180°). Through its 6 N, Ti2 shares edges with 2 Ca and 10 Ti, and corners with 1 Ca and 4 Ti (Ti–N–Ti 171 to 180°).", "The relaxed crystal is itself among the listed phases, one from Alexandria.", "No lower state came from starting with parallel or opposed spins.", "The band gap is indirect, from a point near k = (0.15, 0, 0) to the zone-boundary point k = (0, 1, 0). The least direct gap lies at Γ. Here k is in the reciprocal axes of the conventional cell.", "At its size, the gap in r²SCAN is typically 20 to 40% too narrow, by our tests, and can be under half the real one."]}, "run_times": {"relaxation_and_ground_state": ["The learned potential PET-MAD, first guess at the structure, which DFT may not use (22 atoms): 13 s on 4 vCPUs (AMD EPYC).", "r²SCAN single point, 3 runs (22 atoms): from 11 s (54 k-points, light settings) to 31 s (54 k-points, spin-polarised, light settings) on 4 vCPUs (AMD EPYC), summing to 67 s.", "r²SCAN single point, 2 runs (22 atoms): 10 s (216 k-points) and 12 s (320 k-points) on 16 vCPUs (AMD EPYC).", "r²SCAN relaxation (22 atoms, 80 k-points, 6 steps): 13 s on 16 vCPUs (AMD EPYC).", "r²SCAN single point with band energies (22 atoms, 96 k-points, bands at 126 k-points): 16 s on 16 vCPUs (AMD EPYC).", "r²SCAN single point with band energies (22 atoms, 96 k-points, bands at 22 k-points): 16 s on 4 vCPUs (AMD EPYC).", "Together these used 20 vCPU-minutes."]}}